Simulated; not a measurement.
{"formula": "Cd2SeS", "space_group": "P3m1", "property": "self-trapping of a carrier as a small polaron", "of": {"carrier": "electron"}, "method": {"name": "r²SCAN+rVV10 supercell at one k-point, searched from several distortions in PBEsol, with the carrier's self-interaction avoided by taking its energy from an orbital of the distorted, neutral cell and its forces from a run with a twentieth of it", "program": "VASP 6.6.1, with our DFT code for the permittivities", "known_error": "In 34 cases in oxides and halides, of which only three were free holes, it agreed with measurement on whether a carrier traps itself."}, "notes": ["A starting distortion around a single atom was calculated for Cd, and for no other element.", "The remaining notes are on the crystal's structure and ground state.", "The gap in r²SCAN+rVV10 is typically 20 to 30% too narrow, by our tests."], "structure": {"cell": {"a": 4.227, "c": 6.896}, "sites": [["Cd", "1a", 0, 0, 0], ["Cd", "1b", "1/3", "2/3", 0.4787], ["Se", "1a", 0, 0, 0.6162], ["S", "1b", "1/3", "2/3", 0.111]], "relaxed_in": "r²SCAN+rVV10", "starting_structure": "a calculated one from the Materials Project"}, "values": {"trapping_energy_eV": 0.0}, "ground_state": {"method": "r²SCAN+rVV10", "program": "our DFT code", "energy_above_hull_meV_per_atom": 7, "magnetic_order": "none"}, "notes_on_the_results": {"notes": ["The supercell has 48 atoms, and its images lie 10.9 Å apart. In that cell, at one mean-value k-point, away from Γ, VASP relaxed three starting distortions with PBEsol, in which none bound the electron, and then the likeliest of them with r²SCAN+rVV10. In r²SCAN+rVV10, at that k-point, the undistorted cell's lowest empty orbital is 43% on Cd, 34% on S and 23% on Se, counting only what lies within spheres about the atoms, which would miss much of it if it is s-like.", "No self-trapped electron was found. From the likeliest starting structure it spread too far to count as localised in both functionals, even when the forces that it exerts on the atoms were artificially increased. So the trapping energy is given as 0. A large polaron, wider than the cell, isn't ruled out."]}, "run_times": {"this_property": ["Our DFT code, r²SCAN single point, 2 runs (4 atoms): 7 s (144 k-points) and 11 s (450 k-points) on 4 vCPUs (AMD EPYC).", "Our DFT code, r²SCAN single point with band energies, 2 runs (4 atoms, 144 k-points): 7 s (bands at 3 k-points) and 10 s (bands at 69 k-points) on 4 vCPUs (AMD EPYC).", "Our DFT code, r²SCAN DFPT Γ-point phonons, permittivity and Born charges with their ground state (4 atoms, 243 k-points, further k-points of its own for the field's response): 39 s on 16 vCPUs (AMD EPYC)."]}}